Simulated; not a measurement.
{"formula": "K4ThMo4O16", "space_group": "I4_1/a", "property": "band gap", "method": {"name": "HSE06, without phonons or spin–orbit coupling, but for the values that name the coupling", "program": "dft"}, "notes": ["HSE06's band edges were sought on its k-mesh, at points where the ground state's bands lie at or near their edges, and where its own levels pointed to a narrower gap. So a place that symmetry doesn't fix is usually taken from those bands, and is only rough.", "The change that spin–orbit coupling makes to the gap is from HSE06 made self-consistent with it.", "Coordinates of k are in the reciprocal axes of the conventional cell."], "structure": {"origin_choice": 2, "cell": {"a": 11.659, "c": 13.061}, "sites": [["K", "16f", 0.097, 0.0121, 0.3563], ["Th", "4a", 0, 0.25, 0.125], ["Mo", "16f", 0.0904, 0.0712, 0.8846], ["O", "16f", 0.0344, 0.4033, 0.8161], ["O", "16f", 0.0705, 0.3572, 0.2682], ["O", "16f", 0.0899, 0.4275, 0.0632], ["O", "16f", 0.1588, 0.4565, 0.448]], "relaxed_in": "r²SCAN", "starting_structure": "a measured one from the Crystallography Open Database"}, "values": {"band_gap_eV": 5.55, "gap_type": "indirect, but nearly direct", "valence_top_at": "near k = (0.5, 0, 0)", "conduction_bottom_at": "Γ", "least_direct_gap_eV": 5.57, "least_direct_gap_at": "Γ", "band_gap_with_spin_orbit_eV": 5.54, "gap_type_with_spin_orbit": "direct, or nearly so", "least_direct_gap_with_spin_orbit_eV": 5.54}, "ground_state": {"method": "r²SCAN", "program": "dft", "energy_above_hull_meV_per_atom": 0, "band_gap_eV": 4.49, "band_gap_with_spin_orbit_eV": 4.47, "magnetic_order": "none"}, "notes_on_the_results": {"notes": ["At their nearest, the two edges' k-points lie 0.27 Å⁻¹ apart."], "on_the_method": {"known_error": "In our tests on 35 oxides of early transition metals to which it gave over 4 eV, HSE06's gap was always wider than the measured one, mostly an edge of absorption, by 1.0 eV on average."}}, "run_times": {"this_property": ["HSE06 single point with band energies (50 atoms, 2×2×2 k-mesh, bands at 2 k-points): 35 s on 32 vCPUs (Intel Xeon).", "HSE06 single point with band energies (50 atoms, 4 k-points, bands at 1 k-point): 29 s on 16 vCPUs (Intel Xeon).", "HSE06+SOC single point with band energies (50 atoms, 4 k-points, bands at 1 k-point): 3.9 min on 32 vCPUs (Intel Xeon).", "Together these used 2.5 vCPU-hours."]}}